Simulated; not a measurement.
{"formula": "Tm2Ti2O7", "space_group": "Fd-3m", "property": "point defect", "of": {"defect": "O vacancy", "site": ["O", "48f", 0.4176, 0.125, 0.125]}, "method": {"name": "DD-RSH-CAM supercell at one k-point, with the atoms held where r²SCAN left them after a search in PBEsol, and corrected for its size", "program": "VASP 6.6.1, with our DFT code for the band gap and the permittivities, and pydefect 0.10.1 for the correction", "known_error": "Seven anion vacancies' levels were 0.2 eV from measured ones on average."}, "notes": ["The remaining notes are on the crystal's structure and ground state.", "A real form can lie above another if it is made at high pressure or temperature. DFT can also misrank two forms, as r²SCAN puts rutile above anatase, and hcp Co above bcc.", "Tm is calculated as trivalent, with its 4f electrons held in the core, so their moment and levels are left out. Its PAW file is pslibrary's, regenerated with an added f projector that was set by agreement with VASP.", "Tm's empty 4f level may really lie below the conduction band, and narrow the gap.", "The gap in r²SCAN is usually too narrow, unless a real 4f level lies inside it."], "caution": "Some of these results are doubtful; see the notes after them.", "values": {"host_band_gap_eV": 5.45, "stable_charges": [2, 0], "further_charges_may_be_stable": true, "transition_levels": [{"charges": "+2/0", "above_valence_band_eV": 4.47, "below_conduction_band_eV": 0.98}]}, "structure": {"origin_choice": 2, "cell": {"a": 9.996}, "sites": [["Tm", "16c", 0, 0, 0], ["Ti", "16d", 0.5, 0.5, 0.5], ["O", "8a", 0.125, 0.125, 0.125], ["O", "48f", 0.4176, 0.125, 0.125]], "relaxed_in": "r²SCAN", "starting_structure": "a calculated one from the Materials Project"}, "ground_state": {"method": "r²SCAN", "program": "our DFT code", "energy_above_hull_meV_per_atom": 16, "magnetic_order_without_4f_moments": "none"}, "notes_on_the_results": {"notes": ["Charges from +2 to 0 were calculated, in a supercell of 88 atoms whose images lie 10.0 Å apart. There, at one mean-value k-point, away from Γ, VASP relaxed seven defect structures with PBEsol, and then, with r²SCAN, the best at each charge that the defect held. A relaxation stops, often at its first step in the second functional, once it is predicted to gain under 4 meV more in the first or 8 meV in the second, and that gain is counted. One that runs out of steps may have up to 50 meV left. The size correction (after Kumagai and Oba) uses a static permittivity of over 200. Of two sites it is on the one that is lowest at a charge of +2, by 3.08 eV in PBEsol. Its other charges were started only there, and on another site its levels may differ.", "VASP then ran DD-RSH-CAM on three of the defect's structures and on the perfect cell, with the atoms held. Those are the states that were stable in r²SCAN or might become so, and the hybrid hasn't tested any other charge. The valence-band top is the perfect cell's highest level, moved by r²SCAN's step from its k-point to the true top, and the gap of 5.5 eV is DD-RSH-CAM's by our DFT code. The 4f electrons of Tm are held in the core, so any band edge, level or trapping that they would bring is left out. DD-RSH-CAM's share of exact exchange falls from 100% at short range to 19% at long range, which is the inverse of the crystal's electronic permittivity, and is half way between at 0.3 Å. Where a band edge is made of d levels whose shell isn't full, DD-RSH-CAM's gap can be far too wide: by 1 to 3 eV in the monoxides from MnO to NiO (Liu et al., 2020, J. Phys.: Condens. Matter 32, 015502). In our tests it is 0.7 eV too wide in TiO₂, whose shell is empty, and in LiCoO₂, whose cobalt has no moment, it is 6.5 eV where HSE06 gives 4.2.", "As the Fermi level rises through the gap, the defect's charge goes from +2 to 0. (+2/0) lies 4.47 eV above the valence-band top and 0.98 eV below the conduction-band bottom. It takes more than one electron at once, but there the charge +1 lies 0.10 eV higher, so near that a negative U isn't shown. No negative state was found to be stable in the gap.", "Counting from the valence-band top, the study from r²SCAN's energies, in HSE06's gap of 4.4 eV, has (+2/0) at 3.57 eV. That puts (+2/0) 0.84 eV below HSE06's conduction-band bottom.", "At a charge of +2, its 2 nearest Ti (at first 1.95 Å away) move about 0.25 Å outwards. At a charge of 0, its 2 nearest Ti (at first 1.95 Å away) move about 0.05 Å outwards.", "At a charge of +2, DD-RSH-CAM leaves a force of 0.8 eV/Å, net of any in the perfect cell, on an atom, so that state might gain up to some tenths of an eV by relaxing.", "No run was made at a negative charge, since the search stops where PBEsol shows no level of the defect's own for more electrons, so such a state isn't ruled out. Not every starting structure settled in the search for a distortion that traps an electron at a charge of +2, so a lower state at a charge of +1 may have been missed.", "The remaining notes are on the crystal's structure and ground state.", "The crystal lies 16 meV per atom above another structure of this formula, one from the Materials Project in space group P2_1."]}, "run_times": {"this_property": ["Our DFT code, r²SCAN DFPT permittivity and Born charges with their ground state (22 atoms, 4×4×4 k-mesh, 6×6×6 k-mesh for the field's response in a reduced basis): 2.2 min on 16 vCPUs (AMD EPYC).", "Our DFT code, RPA@r²SCAN dielectric matrix at one q-point with its ground state (22 atoms, 4 k-points, 1,042 empty bands, 150 eV screening cutoff): 22 s on 16 vCPUs (Intel Xeon).", "Our DFT code, DD-RSH-CAM single point (22 atoms, 3×3×3 k-mesh): 32 s on 16 vCPUs (Intel Xeon).", "Our DFT code, DD-RSH-CAM's screened stand-in single point with band energies (22 atoms, 3×3×3 k-mesh, bands at 1 k-point): 44 s on 16 vCPUs (Intel Xeon).", "Our DFT code, r²SCAN single point (22 atoms, 4×4×4 k-mesh): 8 s on 4 vCPUs (AMD EPYC).", "Our DFT code, HSE06 single point with band energies (22 atoms, 3×3×3 k-mesh, bands at 1 k-point): 32 s on 16 vCPUs (AMD EPYC).", "Our DFT code, r²SCAN single point with band energies (22 atoms, 4×4×4 k-mesh, bands at 4 k-points): 5 s on 4 vCPUs (AMD EPYC).", "Our DFT code, r²SCAN DFPT Γ-point phonons, permittivity and Born charges with their ground state (22 atoms, 4×4×4 k-mesh, 6×6×6 k-mesh for the field's response in a reduced basis): 6.0 min on 16 vCPUs (AMD EPYC).", "pydefect, finite-size charge corrections, 12 runs: 2 to 4 s each on 4 vCPUs, summing to 32 s.", "Its runs, timed or not, include those on the perfect crystal, and the semilocal search for the defect's structures."]}}